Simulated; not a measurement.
{"formula": "Zn2P2O7", "space_group": "C2/m", "property": "point defect", "of": {"defect": "S on O's site", "site": ["O", "8j", 0.2224, 0.153, 0.222]}, "method": {"name": "DD-RSH-CAM supercell at one k-point, with the atoms held where r²SCAN left them after a search in PBEsol, and corrected for its size", "program": "VASP 6.6.1, with our DFT code for the band gap and the permittivities, and pydefect 0.10.1 for the correction", "known_error": "This sort of defect wasn't checked systematically, but donors' levels deeper than 0.1 eV were 0.4 eV from measured ones on average, and anion vacancies' 0.2 eV."}, "notes": ["An electron that might trap itself beside it wasn't sought. Only the nearest neighbours are listed, so longer bonds may be left out.", "In our tests on nine oxides of Zn, Cd or main-group metals, DD-RSH-CAM's gap was always wider than the measured one, by 0.7 eV on average. So this gap may be too wide, and levels may lie nearer one edge or both than is given.", "The remaining notes are on the crystal's structure and ground state.", "A real form can lie above another if it is made at high pressure or temperature. DFT can also misrank two forms, as r²SCAN puts rutile above anatase, and hcp Co above bcc.", "The gap in r²SCAN is typically 20 to 30% too narrow, by our tests."], "caution": "Some of these results are doubtful; see the notes after them.", "structure": {"cell": {"a": 6.563, "b": 8.263, "c": 4.513, "beta": 104.86}, "sites": [["Zn", "4g", 0, 0.3094, 0], ["P", "4i", 0.2157, 0, 0.4071], ["O", "2c", 0, 0, 0.5], ["O", "4i", 0.382, 0, 0.7136], ["O", "8j", 0.2224, 0.153, 0.222]], "relaxed_in": "r²SCAN", "starting_structure": "a calculated one from the Materials Project"}, "values": {"host_band_gap_eV": 8.25, "stable_charges": [2, 0, -2], "transition_levels": [{"charges": "+2/0", "above_valence_band_eV": 2.96, "below_conduction_band_eV": 5.29}, {"charges": "0/-2", "above_valence_band_eV": 6.77, "below_conduction_band_eV": 1.48}]}, "ground_state": {"method": "r²SCAN", "program": "our DFT code", "energy_above_hull_meV_per_atom": 10, "magnetic_order": "none"}, "notes_on_the_results": {"notes": ["Charges from +2 to −2 were calculated, in a supercell of 88 atoms whose images lie 9.7 Å apart. There, at one k-point, VASP relaxed 16 defect structures with PBEsol, and then, with r²SCAN, the best at each charge that the defect held. A relaxation stops, often at its first step in the second functional, once it is predicted to gain under 4 meV more in the first or 8 meV in the second, and that gain is counted. One that runs out of steps may have up to 50 meV left. The size correction (after Kumagai and Oba) uses a static permittivity of 8 to 27 by axis. Of three sites it is on the one that is lowest at a charge of 0, by 1.09 and 1.14 eV in PBEsol. Its other charges were started only there, and on another site its levels may differ.", "VASP then ran DD-RSH-CAM on five of the defect's structures and on the perfect cell, with the atoms held. Those are the states that were stable in r²SCAN or might become so, and the hybrid hasn't tested any other charge. The valence-band top is the perfect cell's highest level, moved by r²SCAN's step from its k-point to the true top, and the gap of 8.2 eV is DD-RSH-CAM's by our DFT code. DD-RSH-CAM's share of exact exchange falls from 100% at short range to 33% at long range, which is the inverse of the crystal's electronic permittivity, and is half way between at 0.3 Å.", "As the Fermi level rises through the gap, the defect's charge goes from +2 to 0, then −2. (+2/0) lies 2.96 eV above the valence-band top and 5.29 eV below the conduction-band bottom. It takes more than one electron at once (negative U), and there the charge +1 lies 0.30 eV higher. (0/−2) lies 6.77 eV above the valence-band top and 1.48 eV below the conduction-band bottom. It takes more than one electron at once (negative U), and there the charge −1 lies 1.16 eV higher.", "Counting from the valence-band top, the study from r²SCAN's energies, in HSE06's gap of 5.9 eV, has (+2/0) at 1.42 eV; (0/−2) at 4.95 eV. That puts (+2/0) 4.51 eV and (0/−2) 0.98 eV below HSE06's conduction-band bottom.", "At a charge of 0, it has 1 P at 2.00 Å and 2 Zn at 2.22 to 2.48 Å, where O had 1 P at 1.52 Å and 2 Zn at 2.01 to 2.31 Å, and lies 0.3 Å off the site. At a charge of −2, it has 1 P at 2.15 Å and 2 Zn at 2.20 to 2.32 Å, where O had 1 P at 1.52 Å and 2 Zn at 2.01 to 2.31 Å, and one O atom has moved 1.1 Å off its site. At a charge of +2, it has 1 O at 1.71 Å, where O had 1 P at 1.52 Å, and lies 0.5 Å off the site, and one O atom has moved 0.8 Å towards the defect's site.", "At a charge of +2, DD-RSH-CAM leaves a force of 1.4 eV/Å, net of any in the perfect cell, on an atom, so that state might gain up to some tenths of an eV by relaxing.", "The remaining notes are on the crystal's structure and ground state.", "The crystal lies 10 meV per atom above another structure of this formula, one from the Materials Project in space group Pbcm."]}, "run_times": {"this_property": ["Our DFT code, r²SCAN DFPT permittivity and Born charges with their ground state (11 atoms, 80 k-points): 1.9 min on 4 vCPUs (Intel Xeon 6975P-C).", "Our DFT code, RPA@r²SCAN dielectric matrix at one q-point with its ground state (11 atoms, 5 k-points, 1,062 empty bands, 150 eV screening cutoff): 12 s on 16 vCPUs (AMD EPYC).", "Our DFT code, DD-RSH-CAM single point (11 atoms, 48 k-points): 15 s on 16 vCPUs (AMD EPYC).", "Our DFT code, DD-RSH-CAM's screened stand-in single point with band energies (11 atoms, 48 k-points, bands at 1 k-point): 22 s on 16 vCPUs (AMD EPYC).", "Our DFT code, r²SCAN single point (11 atoms, 80 k-points): 6 s on 4 vCPUs (Intel Xeon).", "Our DFT code, HSE06 single point with band energies (11 atoms, 48 k-points, bands at 1 k-point): 12 s on 16 vCPUs (Intel Xeon).", "Our DFT code, r²SCAN single point with band energies (11 atoms, 192 k-points, bands at 4 k-points): 8 s on 4 vCPUs (Intel Xeon).", "Our DFT code, r²SCAN DFPT Γ-point phonons, permittivity and Born charges with their ground state (11 atoms, 80 k-points): 1.7 min on 16 vCPUs (Intel Xeon).", "pydefect, finite-size charge corrections, 21 runs: 2 to 4 s each on 4 vCPUs (Intel Xeon), summing to 50 s.", "Its runs, timed or not, include those on the perfect crystal, and the semilocal search for the defect's structures."]}}